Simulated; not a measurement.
{"formula": "LaFe2Al5", "space_group": "Immm", "property": "Bader charges", "method": {"name": "r²SCAN, with Bader's analysis of the density", "program": "our DFT code", "known_error": "In our tests on over 100 crystals, our DFT code's and VASP's mean charges of an element differed by 0.01 e in the median, and by about 0.3 e at most, in perchlorates, where our DFT code's match a calculation with all the electrons."}, "notes": ["Sites are numbered by element in the order of the structure's list, and are given only where an element's atoms differ by 0.05 e or more.", "A Bader charge is not an oxidation state: in a salt it's usually smaller, and in an alloy it also counts how the atoms share the space.", "Our own script averages the atoms' charges, and gives any maximum of the density on a bond between two like atoms of a non-metal or metalloid to those atoms.", "Electrons between the atoms, as in an electride, count as an atom's unless the density has a maximum there.", "The remaining notes are on the crystal's structure and ground state.", "r²SCAN puts the magnetic metals Cr, Fe and Co too low in energy beside many of their compounds, so one that has been made can seem unstable, most of all where that element is among its competing phases.", "r²SCAN can give a metal moments that are too large, or that the real one lacks, and can choose the wrong order."], "values": {"mean_charges_e": {"La": 1.39, "Fe": -3.07, "Al": 0.95}, "charges_of_unlike_sites_e": {"Al1": 1.16, "Al2": 0.9}, "mean_basin_volumes_Å3": {"La": 22.8, "Fe": 27.8, "Al": 12.5}}, "structure": {"cell": {"a": 3.964, "b": 7.291, "c": 9.743}, "sites": [["La", "2a", 0, 0, 0], ["Fe", "4j", 0.5, 0, 0.2583], ["Al", "2d", 0.5, 0, 0.5], ["Al", "8l", 0, 0.1869, 0.3404]], "relaxed_in": "r²SCAN", "starting_structure": "a calculated one from the Alexandria database"}, "ground_state": {"method": "r²SCAN", "program": "our DFT code", "energy_above_hull_meV_per_atom": 83, "magnetic_order": "antiferromagnetic"}, "run_times": {"this_property": ["Our DFT code, r²SCAN single point with Bader charges (16 atoms, 320 k-points, spin-polarised): 31 s on 16 vCPUs (AMD EPYC)."]}}